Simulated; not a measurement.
{"formula": "Tb2ZrS5", "space_group": "Pnma", "property": "relaxed structure and formation energy", "method": {"name": "r²SCAN", "program": "our DFT code", "known_error": "On compounds of trivalent lanthanides with 4f in the core in our tests, it missed measured volumes by 1.5% and five formation enthalpies by 0.1 eV per atom on average. Its competing phases and elements may have used any of our builds. Put on one zero, their energies agreed within 0.13 meV per atom in nine of ten, but about one magnetic run in fifty ended in another state."}, "notes": ["A learned potential took the relaxation's first steps, and DFT finished it. No distortion of lower symmetry was looked for, except any that an order of spins or orbitals brings, so the crystal may be unstable against one.", "The hull is built from a list of measured and predicted phases of these elements, in the same method. Most of those were relaxed by a learned potential and then loosely by DFT, which in a few left the potential's cell as it was.", "A label such as S1 counts that element's sites, in the structure's order.", "Our list of phases has no other structure of this formula, so none was compared.", "Tb is calculated as trivalent, with its 4f electrons held in the core, so their moment and levels are left out. Its PAW file is pslibrary's, regenerated with an added f projector that was set by agreement with VASP.", "Holding 4f in the core leaves false steps in formation energy from one lanthanide to the next. The energy above the hull mostly cancels these steps. A frozen 4f shell overstates the lanthanides' contraction. In our r²SCAN tests against measured cells, insulators' volumes were typically 2% too large with Pr or Nd and 1 to 2% too small with Dy to Tm, against 0.5% too large with Y, La or Lu.", "The gap in r²SCAN is typically 20 to 30% too narrow, by our tests."], "structure": {"cell": {"a": 11.595, "b": 7.769, "c": 7.273}, "sites": [["Tb", "8d", 0.1787, 0.0024, 0.0218], ["Zr", "4c", 0.4938, 0.25, 0.0773], ["S", "4c", 0.208, 0.25, 0.3095], ["S", "4c", 0.318, 0.25, 0.8316], ["S", "4c", 0.4969, 0.25, 0.4488], ["S", "8d", 0.0941, 0.0366, 0.6604]], "relaxed_in": "r²SCAN", "before_relaxation": {"source": "a calculated one from the Materials Project", "space_group": "Pnma", "cell": {"a": 11.577, "b": 7.773, "c": 7.269}, "sites": [["Tb", "8d", 0.1787, 0.0023, 0.0228], ["Zr", "4c", 0.4936, 0.25, 0.0774], ["S", "4c", 0.2082, 0.25, 0.3105], ["S", "4c", 0.3177, 0.25, 0.8328], ["S", "4c", 0.4971, 0.25, 0.449], ["S", "8d", 0.0937, 0.0367, 0.6612]]}}, "values": {"formation_energy_eV_per_atom": -2.199, "energy_above_hull_meV_per_atom": 0, "band_gap_eV": 1.5, "gap_is_direct": true, "least_direct_gap_eV": 1.5, "density_g_per_cm3": 5.77, "volume_Å3_per_atom": 20.47, "magnetic_order_without_4f_moments": "none", "dimensions_of_bonding": 3, "is_polar": false, "nearest_neighbours_Å": {"Zr–S": 2.52, "Tb–S": 2.82}, "neighbours": {"Tb": "8 S at 2.82 to 2.99 Å", "Zr": "7 S at 2.52 to 2.71 Å", "S1": "1 Zr at 2.62 Å and 4 Tb (2 at 2.82 and 2 at 2.86 Å)", "S2": "1 Zr at 2.71 Å and 4 Tb (2 at 2.87 and 2 at 2.99 Å)", "S3": "1 Zr at 2.70 Å and 4 Tb (2 at 2.86 and 2 at 2.88 Å)", "S4": "2 Zr at 2.52 and 2.66 Å and 2 Tb at 2.82 and 2.84 Å"}, "shortest_distances_of_other_pairs_Å": {"Tb–Tb": 3.85}, "lowest_mixture_of_other_formulas": [{"formula": "Tb2S3", "space_group": "Pnma", "share_of_atoms": 0.625, "formation_energy_eV_per_atom": -2.41, "structure_is_from": "the Materials Project"}, {"formula": "ZrS2", "space_group": "P-3m1", "share_of_atoms": 0.375, "formation_energy_eV_per_atom": -1.793, "structure_is_from": "the Materials Project"}], "energy_above_that_mixture_meV_per_atom": -20}, "notes_on_the_results": {"notes": ["Through its 8 S, Tb shares faces with 4 Tb, edges with 1 Tb and 4 Zr, and corners with 6 Tb and 2 Zr. Through its 7 S, Zr shares edges with 8 Tb and 2 Zr, and corners with 4 Tb.", "The formation energy is relative to hcp Tb (taken without spin, though weak 5d moments would lower that metal by about 20 meV per atom in r²SCAN with 4f frozen), ω-Zr (lower in r²SCAN than its usual form) and orthorhombic S₈.", "The relaxed crystal is itself among the listed phases, one from the Materials Project, and the Materials Project or the COD lists a sample in its space group.", "No moments survive from a start with parallel spins.", "The band gap is direct, at Γ."]}, "run_times": {"relaxation_and_ground_state": ["The learned potential PET-OMat, first guess at the structure, which DFT may not use (32 atoms): 7 s on 4 vCPUs (Intel Xeon).", "Our DFT code, r²SCAN single point (32 atoms, 18 k-points, spin-polarised): 41 s on 4 vCPUs (AMD EPYC).", "Our DFT code, r²SCAN single point (32 atoms, 72 k-points): 17 s on 16 vCPUs (AMD EPYC).", "Our DFT code, r²SCAN relaxation (32 atoms, 18 k-points, 6 steps): 11 s on 16 vCPUs (AMD EPYC).", "Our DFT code, r²SCAN single point with band energies (32 atoms, 18 k-points, bands at 54 k-points): 28 s on 16 vCPUs (AMD EPYC).", "Our DFT code, r²SCAN single point with band energies (32 atoms, 18 k-points, bands at 4 k-points): 25 s on 4 vCPUs (AMD EPYC).", "Together these used 20 vCPU-minutes."]}}